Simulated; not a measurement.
{"series": "The ions of Ir(acac)(C2H4)ₙ, in the gas", "what_changes": "the number of C2H4 ligands, n", "about": "These values are gathered from the members' own records, and the series may have further members that aren't given here. A pair of members is compared in the methods that have both. The methods disagree on it if two put it in opposite orders, each by more than any stated margin, and it's otherwise too close to tell if one is within that margin. Signs are counted likewise. A percentage is null where the mean size is within the margin. Agreement between methods doesn't show that they're right.", "quantities": [{"quantity": "the vertical ionisation energy, in eV", "methods_and_checks": ["Single points in PySCF, in a triple-zeta basis with diffuse functions (quadruple zeta for CCSD(T)), on ωB97X-D3(BJ) structures, with a shared spin–orbit shift and, unless the value is vertical, zero-point energy. A member may never have been made. The check that follows covers only the members that are marked as within it. On 24 measured vertical ionisation energies of transition metals' compounds (d⁰ and d¹⁰ halides and oxides, metallocenes and two carbonyls), ωB97M-V is off by a mean of 0.22 eV (2.3%), which passes the limit of 5% that was set beforehand, as do its trends."], "members": [{"member": "Ir(acac)", "ωB97M-V": 6.77, "PBE0-D3(BJ)": 6.8, "r²SCAN-D4": 6.88, "B2GP-PLYP-D3(BJ)": 6.97, "CCSD(T)": 7.04}, {"member": "Ir(acac)(C2H4)", "ωB97M-V": 6.89, "PBE0-D3(BJ)": 6.84, "r²SCAN-D4": 6.82, "B2GP-PLYP-D3(BJ)": 7.05}], "agreement": {"margin": 0.05, "all methods": {"on_each_member's_sign": {"agree": 2, "disagree": 0}, "on_each_pair's_order": {"agree": 0, "disagree": 1}}, "PBE0-D3(BJ) against ωB97M-V": {"on_each_member's_sign": {"agree": 2, "disagree": 0}, "on_each_pair's_order": {"agree": 0, "disagree": 0, "too_close_to_tell": 1}, "mean_difference": -0.01, "mean_absolute_difference_as_percent_of_the_mean_size": 0.6, "mean_absolute_difference_in_changes_between_members_as_percent_of_their_mean_size": 66.7}, "r²SCAN-D4 against ωB97M-V": {"on_each_member's_sign": {"agree": 2, "disagree": 0}, "on_each_pair's_order": {"agree": 0, "disagree": 1}, "mean_difference": 0.02, "mean_absolute_difference_as_percent_of_the_mean_size": 1.3, "mean_absolute_difference_in_changes_between_members_as_percent_of_their_mean_size": 150.0}, "B2GP-PLYP-D3(BJ) against ωB97M-V": {"on_each_member's_sign": {"agree": 2, "disagree": 0}, "on_each_pair's_order": {"agree": 1, "disagree": 0}, "mean_difference": 0.18, "mean_absolute_difference_as_percent_of_the_mean_size": 2.6, "mean_absolute_difference_in_changes_between_members_as_percent_of_their_mean_size": 33.3}}}, {"quantity": "the adiabatic ionisation energy, in eV", "methods_and_checks": ["Single points in PySCF, in a triple-zeta basis with diffuse functions (quadruple zeta for CCSD(T)), on ωB97X-D3(BJ) structures, with a shared spin–orbit shift and, unless the value is vertical, zero-point energy. A member may never have been made. Each ion has the lowest form that any start reached. Other isomers weren't searched for, and may lie lower. The check that follows covers only the members that are marked as within it. On 23 measured adiabatic ionisation energies of transition metals' compounds (small oxides, carbonyls, Cp compounds and three monofluorides), ωB97M-V is off by a mean of 0.22 eV (2.9%), which passes the limit of 5% that was set beforehand, as do its trends."], "members": [{"member": "Ir(acac)", "ωB97M-V": 6.74, "PBE0-D3(BJ)": 6.78, "r²SCAN-D4": 6.85, "B2GP-PLYP-D3(BJ)": 6.94, "CCSD(T)": 7.02}, {"member": "Ir(acac)(C2H4)", "ωB97M-V": 6.79, "PBE0-D3(BJ)": 6.77, "r²SCAN-D4": 6.77, "B2GP-PLYP-D3(BJ)": 6.96}], "agreement": {"margin": 0.05, "all methods": {"on_each_member's_sign": {"agree": 2, "disagree": 0}, "on_each_pair's_order": {"agree": 0, "disagree": 0, "too_close_to_tell": 1}}, "PBE0-D3(BJ) against ωB97M-V": {"on_each_member's_sign": {"agree": 2, "disagree": 0}, "on_each_pair's_order": {"agree": 0, "disagree": 0, "too_close_to_tell": 1}, "mean_difference": 0.01, "mean_absolute_difference_as_percent_of_the_mean_size": 0.4, "mean_absolute_difference_in_changes_between_members_as_percent_of_their_mean_size": null}, "r²SCAN-D4 against ωB97M-V": {"on_each_member's_sign": {"agree": 2, "disagree": 0}, "on_each_pair's_order": {"agree": 0, "disagree": 0, "too_close_to_tell": 1}, "mean_difference": 0.045, "mean_absolute_difference_as_percent_of_the_mean_size": 1.0, "mean_absolute_difference_in_changes_between_members_as_percent_of_their_mean_size": null}, "B2GP-PLYP-D3(BJ) against ωB97M-V": {"on_each_member's_sign": {"agree": 2, "disagree": 0}, "on_each_pair's_order": {"agree": 0, "disagree": 0, "too_close_to_tell": 1}, "mean_difference": 0.185, "mean_absolute_difference_as_percent_of_the_mean_size": 2.7, "mean_absolute_difference_in_changes_between_members_as_percent_of_their_mean_size": null}}}, {"quantity": "the adiabatic electron affinity, in eV", "methods_and_checks": ["Single points in PySCF, in a triple-zeta basis with diffuse functions (quadruple zeta for CCSD(T)), on ωB97X-D3(BJ) structures, with a shared spin–orbit shift and, unless the value is vertical, zero-point energy. A member may never have been made. Each ion has the lowest form that any start reached. Other isomers weren't searched for, and may lie lower. The check that follows covers only the members that are marked as within it. On 36 measured adiabatic electron affinities of transition metals' compounds (mostly oxides and carbonyls, with only two halides), ωB97M-V is off by a mean of 0.20 eV (9.8%), which passes the limit of 12% that was set beforehand, as do its trends."], "members": [{"member": "Ir(acac)", "note": "The doublet of Ir(acac)⁻ lies too close to its quartet to be sure of its spin.", "ωB97M-V": 0.72, "PBE0-D3(BJ)": 0.67, "r²SCAN-D4": 0.74, "B2GP-PLYP-D3(BJ)": 0.63, "CCSD(T)": 0.73}, {"member": "Ir(acac)(C2H4)", "ωB97M-V": 1.24, "PBE0-D3(BJ)": 1.17, "r²SCAN-D4": 1.21, "B2GP-PLYP-D3(BJ)": 1.17}], "agreement": {"margin": 0.05, "all methods": {"on_each_member's_sign": {"agree": 2, "disagree": 0}, "on_each_pair's_order": {"agree": 1, "disagree": 0}}, "PBE0-D3(BJ) against ωB97M-V": {"on_each_member's_sign": {"agree": 2, "disagree": 0}, "on_each_pair's_order": {"agree": 1, "disagree": 0}, "mean_difference": -0.06, "mean_absolute_difference_as_percent_of_the_mean_size": 6.1, "mean_absolute_difference_in_changes_between_members_as_percent_of_their_mean_size": 3.8}, "r²SCAN-D4 against ωB97M-V": {"on_each_member's_sign": {"agree": 2, "disagree": 0}, "on_each_pair's_order": {"agree": 1, "disagree": 0}, "mean_difference": -0.005, "mean_absolute_difference_as_percent_of_the_mean_size": 2.6, "mean_absolute_difference_in_changes_between_members_as_percent_of_their_mean_size": 9.6}, "B2GP-PLYP-D3(BJ) against ωB97M-V": {"on_each_member's_sign": {"agree": 2, "disagree": 0}, "on_each_pair's_order": {"agree": 1, "disagree": 0}, "mean_difference": -0.08, "mean_absolute_difference_as_percent_of_the_mean_size": 8.2, "mean_absolute_difference_in_changes_between_members_as_percent_of_their_mean_size": 3.8}}}, {"quantity": "the peak of the total cross section for ionisation by electrons, in Å²", "methods_and_checks": ["The binary-encounter-Bethe (BEB) model, on PySCF's Hartree–Fock orbitals with its threshold moved to DFT's ionisation energy, or on G₀W₀'s levels from ωB97X-D3(BJ). Both have core potentials beyond Ne. On 1 measured peak cross section of a transition metal's compound, BEB on Hartree–Fock's levels is off by 0.30 Å² (2.0%), but that is too few to judge."], "members": [{"member": "Ir(acac)", "BEB on Hartree–Fock's levels": 21.4, "BEB on G₀W₀'s levels": 25.6}, {"member": "Ir(acac)(C2H4)", "BEB on Hartree–Fock's levels": 26.2, "BEB on G₀W₀'s levels": 31.0}], "agreement": {"BEB on G₀W₀'s levels against BEB on Hartree–Fock's levels": {"on_each_member's_sign": {"agree": 2, "disagree": 0}, "on_each_pair's_order": {"agree": 1, "disagree": 0}, "mean_difference": 4.5, "mean_absolute_difference_as_percent_of_the_mean_size": 18.9, "mean_absolute_difference_in_changes_between_members_as_percent_of_their_mean_size": 12.5}}}, {"quantity": "the mean static electronic polarisability, in Å³", "methods_and_checks": ["ωB97M-V without its VV10 term, in PySCF, with all electrons in x2c-TZVPPall and diffuse functions. The polarisability is the electronic part alone, from the dipole in small static fields. The check that follows covers only the members that are marked as within it. On 16 measured polarisabilities (of hydrides, halides, three metallocenes and OsO4), ωB97M-V is off by a mean of 0.31 Å³ (3.6%), which passes the limit of 6% that was set beforehand, as do its trends."], "members": [{"member": "Ir(acac)", "ωB97M-V": 17.3}, {"member": "Ir(acac)(C2H4)", "ωB97M-V": 20.4}]}]}